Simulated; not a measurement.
{"formula": "Pb3Pa2Se8", "space_group": "C2/m", "property": "vacancy", "of": {"defect": "Se vacancy", "site": ["Se", "4i", 0.3638, 0, 0.27], "charge": 0}, "method": {"name": "r²SCAN+rVV10 supercell, relaxed in a fixed cell", "program": "dft", "known_error": "In 25 pure metals the vacancy's energy was 0.3 eV from the measured one on average and up to 1.1 eV off, and five vacancies other than O's in compounds with a gap were 0.2 to 1.1 eV too low; no alloy or metallic compound was checked, and of magnetic compounds only two oxides, whose O vacancies were 0.3 and 0.9 eV too high."}, "notes": ["It is in a supercell of 78 atoms that repeats every 13.7 Å.", "In the compound the chemical potential of Se is at most its element's, and wherever it is lower, the vacancy costs less by as much.", "Only the neutral defect was calculated, though in a crystal with a gap a charged one may cost less.", "An element's sites are numbered in the order in which the structure lists them.", "The values leave out spin–orbit coupling.", "The remaining notes are on the crystal's structure and ground state.", "Few compounds of Pa have been made, so a missing competing phase is likelier than usual.", "The ground state's two gaps alone don't show whether spin–orbit coupling has inverted the bands.", "Without spin–orbit coupling, the gap in r²SCAN+rVV10 of a compound of Pb, Bi or Po can be far wider than the real one, as it is in PbTe and Bi₂Te₃.", "With spin–orbit coupling a gap in r²SCAN+rVV10 is usually too narrow, unless the bands are inverted, so it needn't be nearer the real one than the gap without."], "values": {"formation_energy_with_its_atom_put_in_its_element_eV": 2.16, "the_same_with_no_atom_moved_eV": 2.66, "element_as": "trigonal Se (space group P3_121)", "change_of_net_moment_muB": 2.0}, "structure": {"cell": {"a": 14.749, "b": 8.49, "c": 6.87, "beta": 108.21}, "sites": [["Pb", "2a", 0, 0, 0], ["Pb", "4h", 0, 0.2583, 0.5], ["Pa", "4i", 0.2555, 0, 0.5187], ["Se", "4i", 0.1368, 0, 0.7471], ["Se", "4i", 0.3638, 0, 0.27], ["Se", "8j", 0.1432, 0.2379, 0.2623]], "relaxed_in": "r²SCAN+rVV10", "starting_structure": "a calculated one from the Alexandria database"}, "ground_state": {"method": "r²SCAN+rVV10", "program": "dft", "energy_above_hull_meV_per_atom": 74, "magnetic_order": "none"}, "notes_on_the_results": {"notes": ["Of the sites that DFT relaxed, the cheapest is Se2.", "Relaxing moves the nearest atoms: 1 Pa by 0.29 Å outwards; 2 Pb by 0.10 Å outwards.", "The largest moments of single atoms, up to 0.7 μB, are on 1 Pa at 2.7 Å and 1 Pa at 5.3 Å from the empty site. No start put an electron on a chosen atom, so other placements may be lower. The crystal's gap in r²SCAN+rVV10 is 0.92 eV, and the vacancy leaves 2.0 electrons in it, about 0.6 eV above the valence band. In so small a cell, the vacancy's energy can lie 0.5 eV from a lone one's.", "A learned potential (PET-OMat) gave DFT its first guesses, and found no other low minimum by pushing the atoms around this vacancy. From the undistorted crystal, DFT reached the same energy. Also relaxed: Se1, 0.13 eV higher (its largest move is Pa's 0.39 Å and its highest filled level lies about 0.7 eV above the valence band). A further site was relaxed only with that potential, which puts Se3 higher, though it can misrank them."]}, "run_times": {"this_property": ["The learned potential PET-OMat, relaxations of a supercell with a vacancy (77 atoms, 3 defect positions): 46 s on 16 vCPUs (AMD EPYC).", "r²SCAN+rVV10 relaxation in a fixed cell, 9 runs (5 k-points): from 63 s (77 atoms, 8 steps) to 6.9 min (77 atoms, spin-polarised, 8 steps) on 16 vCPUs, summing to 28 min.", "r²SCAN+rVV10 single point, 16 runs: from 15 s (13 atoms, 162 k-points) to 11 min (77 atoms, 3×3×3 k-mesh, spin-polarised) on 16 vCPUs, summing to 52 min.", "r²SCAN+rVV10 single point (13 atoms, 30 k-points): 30 s on 4 vCPUs (Intel Xeon).", "Together these used 22 vCPU-hours.", "Its runs, timed or not, include those on the perfect crystal, but not any shared ones behind its element's energy."]}}